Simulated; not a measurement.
{"series": "A free film of wurtzite (P6₃mc) ZnO with (11-20) faces, at its crystal's own lattice, bare", "what_changes": "the thickness", "about": "These values are gathered from the members' own records, and the series may have further members that aren't given here. A pair of members is compared in the methods that have both. The methods disagree on it if two put it in opposite orders, each by more than any stated margin, and it's otherwise too close to tell if one is within that margin. Signs are counted likewise. A percentage is null where the mean size is within the margin. Agreement between methods doesn't show that they're right.", "quantities": [{"quantity": "the mean surface energy of its two faces, in J/m²", "methods_and_checks": ["Single points, in VASP unless another code is named, on r²SCAN+rVV10 structures that the learned potential PET-MAD searched, at 0 K with static nuclei. One-shot HSE06 is HSE06's energy and levels on r²SCAN+rVV10's orbitals, without self-consistency. r²SCAN+rVV10's bare surface energies, as means over Wulff shapes, against 17 measured on oxides, nearly all by calorimetry on powders: 28% off on average (our mark is 25%), and 7 are too large in size; the changes between them are 79% off (mark 50%), and 37 of 49 go the right way. This missed our marks. The measurements disagree too: monoclinic ZrO2 has 3.45 J/m² by its heat of solution (Radha et al., 2009), and 1.93 by that of adsorbing water (Drazin and Castro, 2015). r²SCAN+rVV10's shifts of the outer atoms, against 18 from diffraction on TiO2, Al2O3, MgO and ZnO: 64% off on average (our mark is 40%), and 12 are too large in size; 16 of 18 have the right sign. This missed our marks. A search with twice the effort, from another seed, found a lower form, by over 0.02 J/m², in 0 of 40 bare films that keep their phase. The largest gain was 0.00 J/m², or 0% of their mean surface energy. The records give the forms so found, but a film with no such start may have missed as much."], "members": [{"member": "3 layers", "r²SCAN+rVV10": 1.377, "r²SCAN": 1.208, "PBEsol": 1.09, "LDA": 1.267, "one-shot HSE06": 1.081, "HSE06": 1.079}, {"member": "5 layers", "r²SCAN+rVV10": 1.351, "r²SCAN": 1.172, "PBEsol": 1.052, "LDA": 1.223, "one-shot HSE06": 1.046, "HSE06": 1.044}, {"member": "6 layers", "r²SCAN+rVV10": 1.348, "r²SCAN": 1.167, "PBEsol": 1.047, "LDA": 1.218, "one-shot HSE06": 1.042}, {"member": "8 layers", "r²SCAN+rVV10": 1.351, "r²SCAN": 1.167, "PBEsol": 1.047, "LDA": 1.22, "one-shot HSE06": 1.039}, {"member": "10 layers", "r²SCAN+rVV10": 1.35, "r²SCAN": 1.165, "PBEsol": 1.047, "LDA": 1.219, "one-shot HSE06": 1.04}, {"member": "11 layers", "r²SCAN+rVV10": 1.35, "r²SCAN": 1.165, "PBEsol": 1.046, "LDA": 1.219, "one-shot HSE06": 1.04}, {"member": "14 layers", "r²SCAN+rVV10": 1.348, "r²SCAN": 1.166, "PBEsol": 1.046, "LDA": 1.209, "one-shot HSE06": 1.041}], "agreement": {"margin": 0.02, "all methods": {"on_each_member's_sign": {"agree": 7, "disagree": 0}, "on_each_pair's_order": {"agree": 6, "disagree": 0, "too_close_to_tell": 15}}, "r²SCAN against r²SCAN+rVV10": {"on_each_member's_sign": {"agree": 7, "disagree": 0}, "on_each_pair's_order": {"agree": 6, "disagree": 0, "too_close_to_tell": 15}, "mean_difference": -0.181, "mean_absolute_difference_as_percent_of_the_mean_size": 13.4, "mean_absolute_difference_in_changes_between_members_as_percent_of_their_mean_size": null}, "PBEsol against r²SCAN+rVV10": {"on_each_member's_sign": {"agree": 7, "disagree": 0}, "on_each_pair's_order": {"agree": 6, "disagree": 0, "too_close_to_tell": 15}, "mean_difference": -0.3, "mean_absolute_difference_as_percent_of_the_mean_size": 22.2, "mean_absolute_difference_in_changes_between_members_as_percent_of_their_mean_size": null}, "LDA against r²SCAN+rVV10": {"on_each_member's_sign": {"agree": 7, "disagree": 0}, "on_each_pair's_order": {"agree": 6, "disagree": 0, "too_close_to_tell": 15}, "mean_difference": -0.129, "mean_absolute_difference_as_percent_of_the_mean_size": 9.5, "mean_absolute_difference_in_changes_between_members_as_percent_of_their_mean_size": null}, "one-shot HSE06 against r²SCAN+rVV10": {"on_each_member's_sign": {"agree": 7, "disagree": 0}, "on_each_pair's_order": {"agree": 6, "disagree": 0, "too_close_to_tell": 15}, "mean_difference": -0.307, "mean_absolute_difference_as_percent_of_the_mean_size": 22.6, "mean_absolute_difference_in_changes_between_members_as_percent_of_their_mean_size": null}, "HSE06 against r²SCAN+rVV10": {"on_each_member's_sign": {"agree": 2, "disagree": 0}, "on_each_pair's_order": {"agree": 1, "disagree": 0}, "mean_difference": -0.302, "mean_absolute_difference_as_percent_of_the_mean_size": 22.2, "mean_absolute_difference_in_changes_between_members_as_percent_of_their_mean_size": 34.6}}}, {"quantity": "the film's energy over the compound's usual crystal, in meV per cation", "methods_and_checks": ["Single points, in VASP unless another code is named, on r²SCAN+rVV10 structures that the learned potential PET-MAD searched, at 0 K with static nuclei. One-shot HSE06 is HSE06's energy and levels on r²SCAN+rVV10's orbitals, without self-consistency. r²SCAN+rVV10's bare surface energies, as means over Wulff shapes, against 17 measured on oxides, nearly all by calorimetry on powders: 28% off on average (our mark is 25%), and 7 are too large in size; the changes between them are 79% off (mark 50%), and 37 of 49 go the right way. This missed our marks. The measurements disagree too: monoclinic ZrO2 has 3.45 J/m² by its heat of solution (Radha et al., 2009), and 1.93 by that of adsorbing water (Drazin and Castro, 2015). r²SCAN+rVV10's shifts of the outer atoms, against 18 from diffraction on TiO2, Al2O3, MgO and ZnO: 64% off on average (our mark is 40%), and 12 are too large in size; 16 of 18 have the right sign. This missed our marks. A search with twice the effort, from another seed, found a lower form, by over 0.02 J/m², in 0 of 40 bare films that keep their phase. The largest gain was 0.00 J/m², or 0% of their mean surface energy. The records give the forms so found, but a film with no such start may have missed as much."], "members": [{"member": "3 layers", "r²SCAN+rVV10": 833.7, "r²SCAN": 731.4, "PBEsol": 659.8, "LDA": 766.8, "one-shot HSE06": 654.6, "HSE06": 653.1}, {"member": "5 layers", "r²SCAN+rVV10": 490.7, "r²SCAN": 425.7, "PBEsol": 382.3, "LDA": 444.2, "one-shot HSE06": 379.9, "HSE06": 379.2}, {"member": "6 layers", "r²SCAN+rVV10": 408.0, "r²SCAN": 353.1, "PBEsol": 316.9, "LDA": 368.6, "one-shot HSE06": 315.3}, {"member": "8 layers", "r²SCAN+rVV10": 306.6, "r²SCAN": 264.9, "PBEsol": 237.8, "LDA": 277.0, "one-shot HSE06": 235.9}, {"member": "10 layers", "r²SCAN+rVV10": 245.1, "r²SCAN": 211.6, "PBEsol": 190.1, "LDA": 221.4, "one-shot HSE06": 188.8}, {"member": "11 layers", "r²SCAN+rVV10": 222.9, "r²SCAN": 192.4, "PBEsol": 172.8, "LDA": 201.2, "one-shot HSE06": 171.7}, {"member": "14 layers", "r²SCAN+rVV10": 174.9, "r²SCAN": 151.2, "PBEsol": 135.7, "LDA": 156.8, "one-shot HSE06": 135.1}], "agreement": {"margin": 3.0, "all methods": {"on_each_member's_sign": {"agree": 7, "disagree": 0}, "on_each_pair's_order": {"agree": 21, "disagree": 0}}, "r²SCAN against r²SCAN+rVV10": {"on_each_member's_sign": {"agree": 7, "disagree": 0}, "on_each_pair's_order": {"agree": 21, "disagree": 0}, "mean_difference": -50.2, "mean_absolute_difference_as_percent_of_the_mean_size": 13.1, "mean_absolute_difference_in_changes_between_members_as_percent_of_their_mean_size": 12.2}, "PBEsol against r²SCAN+rVV10": {"on_each_member's_sign": {"agree": 7, "disagree": 0}, "on_each_pair's_order": {"agree": 21, "disagree": 0}, "mean_difference": -83.8, "mean_absolute_difference_as_percent_of_the_mean_size": 21.9, "mean_absolute_difference_in_changes_between_members_as_percent_of_their_mean_size": 20.8}, "LDA against r²SCAN+rVV10": {"on_each_member's_sign": {"agree": 7, "disagree": 0}, "on_each_pair's_order": {"agree": 21, "disagree": 0}, "mean_difference": -35.1, "mean_absolute_difference_as_percent_of_the_mean_size": 9.2, "mean_absolute_difference_in_changes_between_members_as_percent_of_their_mean_size": 7.9}, "one-shot HSE06 against r²SCAN+rVV10": {"on_each_member's_sign": {"agree": 7, "disagree": 0}, "on_each_pair's_order": {"agree": 21, "disagree": 0}, "mean_difference": -85.8, "mean_absolute_difference_as_percent_of_the_mean_size": 22.4, "mean_absolute_difference_in_changes_between_members_as_percent_of_their_mean_size": 21.4}, "HSE06 against r²SCAN+rVV10": {"on_each_member's_sign": {"agree": 2, "disagree": 0}, "on_each_pair's_order": {"agree": 1, "disagree": 0}, "mean_difference": -146.0, "mean_absolute_difference_as_percent_of_the_mean_size": 22.1, "mean_absolute_difference_in_changes_between_members_as_percent_of_their_mean_size": 20.1}}}, {"quantity": "the film's gap, in eV", "methods_and_checks": ["Single points, in VASP unless another code is named, on r²SCAN+rVV10 structures that the learned potential PET-MAD searched, at 0 K with static nuclei. One-shot HSE06 is HSE06's energy and levels on r²SCAN+rVV10's orbitals, without self-consistency. The crystals' ionisation energies in HSE06, one-shot or self-consistent, against 9 from photoemission on oxides and GaN: 7% off on average (our mark is 10%), and 3 are too large in size; the changes between them are 71% off (mark 50%), and 24 of 27 go the right way. This missed our marks. A search with twice the effort, from another seed, found a lower form, by over 0.02 J/m², in 0 of 40 bare films that keep their phase. The largest gain was 0.00 J/m², or 0% of their mean surface energy. The records give the forms so found, but a film with no such start may have missed as much. One-shot gaps are wider than self-consistent ones by 10% in TiO2, 32% in CeO2, and within 5% of them in our other compounds that had both."], "members": [{"member": "3 layers", "r²SCAN+rVV10": 1.95, "one-shot HSE06": 3.28, "HSE06": 3.19}, {"member": "5 layers", "r²SCAN+rVV10": 1.72, "one-shot HSE06": 3.04, "HSE06": 2.98}, {"member": "6 layers", "r²SCAN+rVV10": 1.65, "one-shot HSE06": 2.96}, {"member": "8 layers", "r²SCAN+rVV10": 1.53, "one-shot HSE06": 2.86}, {"member": "10 layers", "r²SCAN+rVV10": 1.45, "one-shot HSE06": 2.78}, {"member": "11 layers", "r²SCAN+rVV10": 1.41, "one-shot HSE06": 2.75}, {"member": "14 layers", "r²SCAN+rVV10": 1.35, "one-shot HSE06": 2.69}], "agreement": {"margin": 0.05, "all methods": {"on_each_member's_sign": {"agree": 7, "disagree": 0}, "on_each_pair's_order": {"agree": 20, "disagree": 0, "too_close_to_tell": 1}}, "one-shot HSE06 against r²SCAN+rVV10": {"on_each_member's_sign": {"agree": 7, "disagree": 0}, "on_each_pair's_order": {"agree": 20, "disagree": 0, "too_close_to_tell": 1}, "mean_difference": 1.33, "mean_absolute_difference_as_percent_of_the_mean_size": 84.1, "mean_absolute_difference_in_changes_between_members_as_percent_of_their_mean_size": 5.0}, "HSE06 against r²SCAN+rVV10": {"on_each_member's_sign": {"agree": 2, "disagree": 0}, "on_each_pair's_order": {"agree": 1, "disagree": 0}, "mean_difference": 1.25, "mean_absolute_difference_as_percent_of_the_mean_size": 68.1, "mean_absolute_difference_in_changes_between_members_as_percent_of_their_mean_size": 8.7}}}, {"quantity": "the crystal's ionisation energy through the film's faces, as their mean, in eV", "methods_and_checks": ["Single points, in VASP unless another code is named, on r²SCAN+rVV10 structures that the learned potential PET-MAD searched, at 0 K with static nuclei. One-shot HSE06 is HSE06's energy and levels on r²SCAN+rVV10's orbitals, without self-consistency. The crystals' ionisation energies in HSE06, one-shot or self-consistent, against 9 from photoemission on oxides and GaN: 7% off on average (our mark is 10%), and 3 are too large in size; the changes between them are 71% off (mark 50%), and 24 of 27 go the right way. This missed our marks. A search with twice the effort, from another seed, found a lower form, by over 0.02 J/m², in 0 of 40 bare films that keep their phase. The largest gain was 0.00 J/m², or 0% of their mean surface energy. The records give the forms so found, but a film with no such start may have missed as much. One-shot gaps are wider than self-consistent ones by 10% in TiO2, 32% in CeO2, and within 5% of them in our other compounds that had both."], "members": [{"member": "3 layers", "r²SCAN+rVV10": 5.91, "one-shot HSE06": 6.97, "HSE06": 6.66}, {"member": "5 layers", "r²SCAN+rVV10": 6.31, "one-shot HSE06": 7.37, "HSE06": 7.1}, {"member": "6 layers", "r²SCAN+rVV10": 6.3, "one-shot HSE06": 7.36}, {"member": "8 layers", "r²SCAN+rVV10": 6.27, "one-shot HSE06": 7.33}, {"member": "10 layers", "r²SCAN+rVV10": 6.25, "one-shot HSE06": 7.31}, {"member": "11 layers", "r²SCAN+rVV10": 6.26, "one-shot HSE06": 7.32}, {"member": "14 layers", "r²SCAN+rVV10": 6.25, "one-shot HSE06": 7.31}], "agreement": {"margin": 0.05, "all methods": {"on_each_member's_sign": {"agree": 7, "disagree": 0}, "on_each_pair's_order": {"agree": 8, "disagree": 0, "too_close_to_tell": 13}}, "one-shot HSE06 against r²SCAN+rVV10": {"on_each_member's_sign": {"agree": 7, "disagree": 0}, "on_each_pair's_order": {"agree": 8, "disagree": 0, "too_close_to_tell": 13}, "mean_difference": 1.06, "mean_absolute_difference_as_percent_of_the_mean_size": 17.0, "mean_absolute_difference_in_changes_between_members_as_percent_of_their_mean_size": 0.0}, "HSE06 against r²SCAN+rVV10": {"on_each_member's_sign": {"agree": 2, "disagree": 0}, "on_each_pair's_order": {"agree": 1, "disagree": 0}, "mean_difference": 0.77, "mean_absolute_difference_as_percent_of_the_mean_size": 12.6, "mean_absolute_difference_in_changes_between_members_as_percent_of_their_mean_size": 10.0}}}, {"quantity": "the mean surface stress, in N/m", "methods_and_checks": ["Single points, in VASP unless another code is named, on r²SCAN+rVV10 structures that the learned potential PET-MAD searched, at 0 K with static nuclei. One-shot HSE06 is HSE06's energy and levels on r²SCAN+rVV10's orbitals, without self-consistency. It hasn't been checked against measurements. A search with twice the effort, from another seed, found a lower form, by over 0.02 J/m², in 0 of 40 bare films that keep their phase. The largest gain was 0.00 J/m², or 0% of their mean surface energy. The records give the forms so found, but a film with no such start may have missed as much."], "members": [{"member": "3 layers", "r²SCAN+rVV10": -0.26}, {"member": "5 layers", "r²SCAN+rVV10": -0.54}, {"member": "6 layers", "r²SCAN+rVV10": -0.57}, {"member": "8 layers", "r²SCAN+rVV10": -0.55}, {"member": "10 layers", "r²SCAN+rVV10": -0.51}, {"member": "11 layers", "r²SCAN+rVV10": -0.33}, {"member": "14 layers", "r²SCAN+rVV10": -0.75}]}, {"quantity": "the polar shift in the film's middle, as a percentage of the crystal's", "methods_and_checks": ["Single points, in VASP unless another code is named, on r²SCAN+rVV10 structures that the learned potential PET-MAD searched, at 0 K with static nuclei. One-shot HSE06 is HSE06's energy and levels on r²SCAN+rVV10's orbitals, without self-consistency. It hasn't been checked against measurements. A search with twice the effort, from another seed, found a lower form, by over 0.02 J/m², in 0 of 40 bare films that keep their phase. The largest gain was 0.00 J/m², or 0% of their mean surface energy. The records give the forms so found, but a film with no such start may have missed as much."], "members": [{"member": "3 layers", "r²SCAN+rVV10": 100.0}, {"member": "5 layers", "r²SCAN+rVV10": 100.0}, {"member": "6 layers", "r²SCAN+rVV10": 100.0}, {"member": "8 layers", "r²SCAN+rVV10": 100.0}, {"member": "10 layers", "r²SCAN+rVV10": 100.0}, {"member": "11 layers", "r²SCAN+rVV10": 100.0}, {"member": "14 layers", "r²SCAN+rVV10": 100.0}]}]}